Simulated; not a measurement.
{"formula": "La2CoGaO6", "space_group": "R-3", "property": "electronic permittivity and Born charges", "method": {"name": "HSE06 perturbation theory, with the ions held, on the structure from r²SCAN+U (U = 2.3 eV on Co)", "program": "dft", "known_error": "In our tests of HSE06 on 19 crystals without moments, the electronic permittivity was typically 2% from the measured one, and at worst 35% too low."}, "notes": ["The indices and the reflectance, at normal incidence, hold well below the gap and above the vibrations, and the polarisability is by Clausius and Mossotti's relation. A single permittivity is a mean over directions, and the single index and the reflectance follow from the mean electronic permittivity. The principal indices are listed lowest first, and the birefringence is their spread.", "Tensors have x along a and y in the plane of a and b, and a Born tensor is that of the atom at its site's listed position, with a row for each direction of the field.", "The structure's stability wasn't tested in HSE06.", "The remaining notes are on the crystal's structure and ground state.", "In a compound of low-spin Fe, Co or Ni without moments, the gap in r²SCAN+U can be too wide as well as too narrow."], "values": {"electronic_permittivity": 5.05, "refractive_index": 2.25, "principal_refractive_indices": [2.22, 2.259, 2.259], "birefringence": 0.039, "reflectance_below_the_gap": 0.147, "electronic_polarisability_Å3_per_formula_unit": 15.6, "electronic_permittivity_tensor": [[5.1, 0, 0], [0, 5.1, 0], [0, 0, 4.93]], "born_charges_e": [{"site": "La", "mean": 4.3, "tensor": [[4.41, 0.06, 0], [-0.06, 4.41, 0], [0, 0, 4.08]]}, {"site": "Co", "mean": 2.49, "tensor": [[2.54, 0.01, 0], [-0.01, 2.54, 0], [0, 0, 2.38]]}, {"site": "Ga", "mean": 3.92, "tensor": [[3.96, -0.23, 0], [0.23, 3.96, 0], [0, 0, 3.85]]}, {"site": "O", "mean": -2.5, "tensor": [[-2.59, -0.26, 0.39], [-0.29, -2.51, 0.29], [0.4, 0.3, -2.4]]}]}, "structure": {"cell": {"a": 5.466, "c": 13.174}, "sites": [["La", "6c", 0, 0, 0.2495], ["Co", "3a", 0, 0, 0], ["Ga", "3b", 0, 0, 0.5], ["O", "18f", 0.0041, 0.4488, 0.7493]], "relaxed_in": "r²SCAN+U (U = 2.3 eV on Co)", "starting_structure": "a calculated one from the Materials Project"}, "ground_state": {"method": "r²SCAN+U", "program": "dft", "energy_above_hull_meV_per_atom": 0, "magnetic_order": "none"}, "run_times": {"this_property": ["HSE06 single point (10 atoms, 48 k-points): 18 s on 16 vCPUs (Intel Xeon).", "HSE06 DFPT permittivity and Born charges with their ground state (10 atoms, 48 k-points, further k-points of its own for the field's response): 46 s on 16 vCPUs (AMD EPYC).", "Together these used 17 vCPU-minutes."]}}